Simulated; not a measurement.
{"formula": "PmBr2F", "space_group": "R3m", "property": "band gap", "method": {"name": "HSE06, without phonons or spin–orbit coupling", "program": "our DFT code"}, "notes": ["Real 4f levels can lie within the gap, and absorb light below it.", "Coordinates of k are in the reciprocal axes of the conventional cell.", "The remaining notes are on the crystal's structure and ground state.", "Pm is calculated as trivalent, with its 4f electrons held in the core, so their moment and levels are left out. Its PAW file is pslibrary's, regenerated with an added f projector that was set by agreement with VASP."], "structure": {"cell": {"a": 4.073, "c": 21.024}, "sites": [["Pm", "3a", 0, 0, 0], ["Br", "3a", 0, 0, 0.2408], ["Br", "3a", 0, 0, 0.4259], ["F", "3a", 0, 0, 0.6666]], "relaxed_in": "r²SCAN+rVV10", "starting_structure": "a calculated one from the Alexandria database"}, "values": {"band_gap_eV": 4.79, "gap_type": "indirect", "valence_top_at": "Γ", "conduction_bottom_at": "zone-boundary point k = (0, 0, 1.5)", "least_direct_gap_eV": 4.94, "least_direct_gap_at": "Γ"}, "ground_state": {"method": "r²SCAN+rVV10", "program": "our DFT code", "energy_above_hull_meV_per_atom": 0, "band_gap_eV": 4.09, "magnetic_order_without_4f_moments": "none"}, "notes_on_the_results": {"notes": ["The remaining notes are on the crystal's structure and ground state.", "The crystal's relaxation began in space group Cm with 4 atoms in the primitive cell, and ended within 0.03 Å of the higher symmetry of space group R3m."], "on_the_method": {"known_error": "In our tests on ten ionic halides to which it gave 4 to 6 eV, HSE06 was 1.1 to 2.6 eV narrower than the measured band gap."}}, "run_times": {"this_property": ["Our DFT code, HSE06 single point with band energies (4 atoms, 64 k-points, bands at 1 k-point): 26 s on 16 vCPUs (Intel Xeon)."]}}